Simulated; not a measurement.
{"formula": "La2Rh3InGe4", "space_group": "P-4m2", "property": "optical response and colour of a metal", "method": {"name": "r²SCAN", "program": "dft", "known_error": "In our tests on 21 metals, its reflectance near 633 nm missed the measured one by 4 percentage points in the median, but by 19 to 28 in copper, TiN and AuAl₂, and in an earlier test by 38 in VN."}, "notes": ["The spectrum is that of independent particles, without local fields or spin–orbit coupling. The free electrons' damping isn't calculated, but taken as 0.1 eV. The transitions between bands are smeared by 0.1 eV, and their lifetimes, which would smooth peaks and dips, are left out.", "A reflectance is a flat surface's at normal incidence, and the colour is that of its mirror reflection in daylight. They and ε are means over polarisations. The film is free-standing and has that mean ε, and the sunlight is AM1.5G. The sphere is far smaller than the wavelength, and a value for a range is a mean over photon energy.", "r²SCAN misplaces the f levels of La, so the transitions from or to them are unreliable.", "The lowest plasmon is taken as the first energy at which ε₁ rises through zero with an ε₂ under 2, or under 5 if that zero is sharp. The strongest peak of energy loss can lie far higher. Over 8 eV ε₁ often grazes zero, so the plasmon can be many eV wide, and another zero could have counted. Its energy hasn't been tested against measurement."], "structure": {"cell": {"a": 4.329, "c": 10.502}, "sites": [["La", "2g", 0, 0.5, 0.2639], ["Rh", "1a", 0, 0, 0], ["Rh", "2g", 0, 0.5, 0.6153], ["In", "1b", 0.5, 0.5, 0], ["Ge", "1c", 0.5, 0.5, 0.5], ["Ge", "1d", 0, 0, 0.5], ["Ge", "2g", 0, 0.5, 0.847]], "relaxed_in": "r²SCAN", "starting_structure": "a calculated one from the Alexandria database"}, "values": {"unscreened_plasma_energy_of_free_electrons_eV": 4.05, "least_unscreened_plasma_energy_over_polarisations_eV": 2.47, "polarisation_of_plasmon_and_onset": "across c", "lowest_plasmon_eV": 14.86, "interband_onset_eV": null, "reflectance_percent": {"450 nm": 44, "550 nm": 44, "633 nm": 43, "650 nm": 44}, "permittivity_at_633_nm": {"ε1": 1.2, "ε2": 12}, "interband_ε2": {"0.5 eV": 55, "0.75 eV": 38, "1 eV": 27, "1.25 eV": 23, "1.5 eV": 17, "2 eV": 12, "3 eV": 11, "5 eV": 8.9}, "colour_CIELAB": {"L*": 72, "a*": -1, "b*": 0, "C*": 1}, "sunlight_absorbed_by_an_opaque_piece_percent": 45, "daylight_through_a_10_nm_film_percent": 33, "width_of_hyperbolic_range_eV": 0.0, "absorption_of_a_small_sphere_in_water_um2_per_um3": {"400 to 700 nm": 18, "700 to 1350 nm": 7.4}, "mean_interband_ε2_from_800_to_2500_nm": 30}, "ground_state": {"method": "r²SCAN", "program": "dft", "energy_above_hull_meV_per_atom": 62, "magnetic_order": "none"}, "notes_on_the_results": {"notes": ["The free electrons' plasma energy is 4.05 eV (4.6 across c and 2.5 along c). The plasmon is given for light polarised across c, where the crystal conducts best. That polarisation's ε₁ first rises through zero at 1.84 eV, but with an ε₂ of 11 that is too damped to count as a plasmon. The lowest zero that is sharp, or has little loss, is the plasmon at 14.86 eV.", "For light polarised across c, the ε₂ of the transitions between bands is already over 1 at 0.3 eV, the lowest energy that is looked at, so no onset is given. A clear window, in which it stays under 1 just above the plasmon, is looked for only where the plasmon lies under 5 eV.", "At 633 nm, by axis, ε is 2.2 + 11i across c and −0.79 + 13i along c. Depending on the polarisation, it reflects 41% across c and 48% along c, a contrast of 7 points.", "The absorption of a small sphere of it in water has no strong, clear peak between 0.5 and 5 eV, but rises to 47 μm² per μm³ by 5 eV. The sphere's plasmon needs ε₁ near −3.5 and a small ε₂.", "From 0.57 eV to 1.18 eV, ε₁ is negative for one polarisation and positive for another, and that is the widest of several such stretches. But to count as hyperbolic it has to be larger in size than ε₂ in both, and no such range is 0.05 eV wide. Within that stretch it comes nearest at 1.00 eV, where ε is −21 + 25i across c and 7.2 + 37i along c."]}, "run_times": {"this_property": ["r²SCAN single point with independent-particle optics (10 atoms, 294 k-points, 147-point k-mesh for the optics, 170 bands, k·p interpolation between the k-points): 55 s on 4 vCPUs (AMD EPYC)."]}}